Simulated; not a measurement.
{"formula": "ScAlF6", "space_group": "Fm-3m", "property": "Seebeck coefficient against doping and temperature", "of": {"carriers": "holes"}, "method": {"name": "Boltzmann equation at a constant relaxation time, on r²SCAN's bands with spin–orbit coupling", "program": "The DFT code and BoltzTraP2 26.3.1", "known_error": "In our only tests with gaps over 1 eV in r²SCAN, on three oxides and TiCoSb, whose gaps reach 2.2 eV, it fell short of all 14 measured coefficients, typically by a third."}, "notes": ["BoltzTraP2 interpolated the bands from 54 k-points that symmetry leaves distinct, and misses further points near the edges by about 1 meV.", "Each mass is that of one parabolic band with as many holes and the same conductivity or Seebeck coefficient.", "While one sign of carrier conducts, the coefficient depends on how the relaxation time changes with energy, and not on its length. The second set of values has scattering in proportion to the density of states, which in doped crystals missed measurements by more, nearly always falling short, and sometimes had the wrong sign.", "Doping only moves the Fermi level in the static crystal's bands, which is crude at 10²¹ per cm³. Phonon drag and polarons are left out, and whether the crystal can be so doped or so heated isn't calculated.", "The remaining notes are on the crystal's structure and ground state.", "The gap of a halide in r²SCAN is typically 25 to 35% too narrow, by our tests."], "caution": "Some of these results are doubtful; see the notes after them.", "structure": {"cell": {"a": 7.626}, "sites": [["Sc", "4a", 0, 0, 0], ["Al", "4b", 0.5, 0.5, 0.5], ["F", "24e", 0.2636, 0, 0]], "relaxed_in": "r²SCAN", "starting_structure": "a calculated one, made by putting other elements into a structure from the Materials Project or the Crystallography Open Database and relaxing it with the learned potential PET-OMat"}, "values": {"net_doping_per_cm3": [1e+18, 1e+19, 1e+20, 1e+21], "seebeck_coefficient_microvolt_per_K": {"300 K": [817, 618, 420, 223], "600 K": [870, 671, 473, 274], "900 K": [896, 698, 499, 300]}, "seebeck_coefficient_with_scattering_by_density_of_states_microvolt_per_K": {"300 K": [796, 598, 401, 212], "600 K": [860, 662, 464, 266], "900 K": [889, 691, 492, 294]}, "conductivity_over_relaxation_time_1e18_per_ohm_m_s": {"300 K": [0.0076, 0.076, 0.76, 7.6], "600 K": [0.0072, 0.072, 0.72, 7.1], "900 K": [0.0065, 0.065, 0.65, 6.4]}, "fermi_level_below_the_valence_band_top_eV": {"300 K": [-0.18, -0.12, -0.06, 0.0], "600 K": [-0.41, -0.29, -0.17, -0.05], "900 K": [-0.66, -0.48, -0.3, -0.12]}, "conductivity_mass_in_electron_masses": {"300 K": [3.7, 3.7, 3.7, 3.7], "600 K": [3.9, 3.9, 3.9, 4.0], "900 K": [4.3, 4.3, 4.4, 4.4]}, "seebeck_mass_in_electron_masses": {"300 K": [12, 12, 12, 12], "600 K": [9.2, 9.2, 9.2, 8.9], "900 K": [7.5, 7.5, 7.5, 7.3]}, "highest_power_factor_over_relaxation_time_1e10_W_per_m_K2_s": {"300 K": 37, "600 K": 53, "900 K": 58}, "doping_at_that_power_factor_per_cm3": {"300 K": 1e+21, "600 K": 1e+21, "900 K": 1e+21}, "seebeck_coefficient_at_that_power_factor_microvolt_per_K": {"300 K": 223, "600 K": 274, "900 K": 300}, "gap_of_these_bands_eV": 7.32}, "ground_state": {"method": "r²SCAN", "program": "dft", "energy_above_hull_meV_per_atom": 0, "magnetic_order": "none"}, "notes_on_the_results": {"notes": ["The bands have a gap of 7.32 eV, against a gap of 7.34 eV without spin–orbit coupling.", "Within 0.3 eV of their top, the valence bands have maxima at Γ (one valley, shared by 2 bands) and at Γ (one valley, 0.03 eV lower).", "The highest power factor is sought among the dopings of 10¹⁷ to 10²¹ per cm³ that give the coefficient the carriers' own sign, and leave the Fermi level within 0.5 eV of the gap. At 300, 600 and 900 K it is still rising at one of those limits."]}, "run_times": {"this_property": ["r²SCAN+SOC single point with band energies (8 atoms, 5×5×5 k-mesh, bands at 20 k-points): 10 s on 4 vCPUs (AMD EPYC).", "r²SCAN+SOC single point with band energies (8 atoms, 5×5×5 k-mesh, bands at 54 k-points): 5 s on 16 vCPUs (AMD EPYC).", "BoltzTraP2, band interpolation and Boltzmann transport (8 atoms, 12 bands, 54 irreducible k-points): 8 s on 4 vCPUs (AMD EPYC).", "BoltzTraP2, band interpolation and search for valleys (8 atoms, 12 bands, 54 irreducible k-points): 3 s on 4 vCPUs (AMD EPYC).", "Together these used 2.7 vCPU-minutes."]}}